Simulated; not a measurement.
{"formula": "La6Ge2TeSe3", "space_group": "C2/m", "property": "relaxed structure and formation energy", "method": {"name": "r²SCAN+rVV10", "program": "dft"}, "notes": ["A learned potential took the relaxation's first steps, and DFT finished it. No distortion of lower symmetry was looked for, except any that an order of spins or orbitals brings, so the crystal may be unstable against one.", "The values with spin–orbit coupling rest on a further run, with no atom moved. All the others leave it out.", "The hull is built from a list of measured and predicted phases of these elements, in the same method. Most of those were relaxed by a learned potential and then loosely by DFT, which in a few left the potential's cell as it was.", "The states at the Fermi level are averaged over about 0.1 eV.", "A label such as La1 counts that element's sites, in the structure's order.", "Our list of phases has no other structure of this formula, so none was compared."], "values": {"formation_energy_eV_per_atom": -1.832, "energy_above_hull_meV_per_atom": 28, "cohesive_energy_eV_per_atom": 5.51, "band_gap_eV": 0.0, "states_at_fermi_level_per_eV_per_atom": 0.35, "unenhanced_sommerfeld_coefficient_mJ_per_K2_per_mol_of_atoms": 0.83, "density_g_per_cm3": 6.17, "volume_Å3_per_atom": 30.11, "magnetic_order": "none", "formation_energy_with_spin_orbit_eV_per_atom": -1.832, "band_gap_with_spin_orbit_eV": 0.0, "states_at_fermi_level_with_spin_orbit_per_eV_per_atom": 0.35, "dimensions_of_bonding": 3, "is_polar": false, "nearest_neighbours_Å": {"La–Ge": 3.01, "La–Se": 3.03, "La–Te": 3.2}, "neighbours": {"La1": "3 Ge (1 at 3.07 and 2 at 3.08 Å) and 3 Se (1 at 3.16 and 2 at 3.17 Å)", "La2": "2 Ge at 3.04 Å, 3 Se (1 at 3.07 and 2 at 3.17 Å) and 1 Te at 3.21 Å", "La3": "1 Ge at 3.01 Å, 3 Se (2 at 3.03 and 1 at 3.15 Å) and 2 Te at 3.20 Å", "Ge": "6 La at 3.01 to 3.08 Å [octahedron]", "Te": "6 La (4 at 3.20 and 2 at 3.21 Å) [TeLa₆ octahedron, angles 87 to 93°]", "Se1": "6 La (4 at 3.03 and 2 at 3.16 Å) [SeLa₆ octahedron, angles 87 to 93°]", "Se2": "6 La (1 at 3.07, 1 at 3.15 and 4 at 3.17 Å) [SeLa₆ octahedron, angles 87 to 95°]"}, "lowest_mixture_of_other_formulas": [{"formula": "La3GeSe2", "space_group": "Immm", "share_of_atoms": 0.75, "formation_energy_eV_per_atom": -1.928, "structure_is_from": "OQMD"}, {"formula": "La3GeTe2", "space_group": "Fddd", "share_of_atoms": 0.25, "formation_energy_eV_per_atom": -1.658, "structure_is_from": "Alexandria"}], "energy_above_that_mixture_meV_per_atom": 28}, "structure": {"cell": {"a": 19.111, "b": 4.404, "c": 8.797, "beta": 102.56}, "sites": [["La", "4i", 0.1693, 0, 0.5782], ["La", "4i", 0.1721, 0, 0.0971], ["La", "4i", 0.4951, 0, 0.7345], ["Ge", "4i", 0.334, 0, 0.668], ["Te", "2a", 0, 0, 0], ["Se", "2c", 0, 0, 0.5], ["Se", "4i", 0.3364, 0, 0.1655]], "relaxed_in": "r²SCAN+rVV10", "before_relaxation": {"source": "a calculated one from the Alexandria database", "space_group": "C2/m", "cell": {"a": 19.175, "b": 4.413, "c": 8.837, "beta": 102.65}, "sites": [["La", "4i", 0.169, 0, 0.5785], ["La", "4i", 0.1719, 0, 0.0965], ["La", "4i", 0.4956, 0, 0.7343], ["Ge", "4i", 0.3339, 0, 0.6681], ["Te", "2a", 0, 0, 0], ["Se", "2c", 0, 0, 0.5], ["Se", "4i", 0.3361, 0, 0.1656]]}}, "notes_on_the_results": {"notes": ["Through its 3 Se, La1 shares edges with 3 La, and corners with 9 La (La–Se–La 87 to 180°). Through its 1 Te and 3 Se, La2 shares edges with 5 La, and corners with 10 La (La–Se/Te–La 87 to 180°). Through its 2 Te and 3 Se, La3 shares edges with 8 La, and corners with 9 La (La–Se/Te–La 87 to 180°). That count leaves out Ge.", "The formation energy is relative to double hcp La, diamond Ge, trigonal Te and trigonal Se.", "No lower state came from starting with parallel spins. The first, coarse run had moments, which died in the relaxation."], "on_the_method": {"known_error": "On compounds with a large volume per atom in our tests, it missed measured formation enthalpies by 0.06 eV per atom and volumes by 1.7% on average. Its competing phases and elements may have used any of our builds. Put on one zero, their energies agreed within 0.13 meV per atom in nine of ten, but about one magnetic run in fifty ended in another state."}}, "run_times": {"relaxation_and_ground_state": ["The learned potential PET-MAD, first guess at the structure, which DFT may not use (12 atoms): 14 s on 4 vCPUs (AMD EPYC).", "r²SCAN+rVV10 single point (12 atoms, 24 k-points, spin-polarised): 22 s on 4 vCPUs (Intel Xeon).", "r²SCAN+rVV10 single point, 4 runs (12 atoms): from 8 s (96 k-points, light settings) to 21 s (288 k-points) on 16 vCPUs (AMD EPYC), summing to 55 s.", "r²SCAN+rVV10 relaxation, 2 runs (12 atoms, 120 k-points, spin-polarised, 5 steps): 30 to 33 s each on 16 vCPUs (AMD EPYC).", "r²SCAN+rVV10 single point with band energies (12 atoms, 144 k-points, bands at 204 k-points): 32 s on 16 vCPUs (AMD EPYC).", "r²SCAN+rVV10 single point with density of states (12 atoms, 64 k-points, 512-point k-mesh for the density of states): 16 s on 16 vCPUs (AMD EPYC).", "r²SCAN+rVV10+SOC single point with density of states (12 atoms, 64 k-points, 512-point k-mesh for the density of states): 71 s on 16 vCPUs (AMD EPYC).", "Together these used 66 vCPU-minutes."]}}